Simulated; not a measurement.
{"formula": "HfTiO4", "space_group": "P-1", "property": "point defect", "of": {"defect": "interstitial Ti"}, "method": {"name": "r²SCAN supercell at one k-point, searched from several starting structures in PBEsol, relaxed in VASP, given its energies by single points in our DFT code, corrected for its size, and set against HSE06's band edges, with VASP's changes of energy in a larger supercell of 192 atoms", "program": "VASP 6.6.1 for the supercells' structures, with our DFT code for their energies, our DFT code for the band edges and the permittivity, our DFT code for the search for higher spins, and pydefect 0.10.1 for the correction", "known_error": "This sort of defect wasn't checked systematically, but donors' levels deeper than 0.1 eV were 0.4 eV from measured ones on average, and anion vacancies' 0.6 eV; formation energies were 0.5 eV off for Schottky and Frenkel pairs, nearly all in halides, and a like calculation of neutral oxygen vacancies was 0.8 eV off; those tests had no larger supercell. All those tests but the oxygen vacancies' had VASP's energies for the supercells, and not our DFT code's. For those energies the cells weren't relaxed again in our DFT code, which would usually change the energies only slightly. A capture's relaxation and emission peak are more sensitive to that."}, "notes": ["Charges from +4 to 0 were calculated, in a supercell of 96 atoms whose images lie 10.7 Å apart. There, at one mean-value k-point, away from Γ, VASP relaxed 39 defect structures with PBEsol, and then, with r²SCAN, the best at each charge that the defect held. A relaxation stops, often at its first step in the second functional, once it is predicted to gain under 4 meV more in the first or 8 meV in the second, and that gain is counted. One that runs out of steps may have up to 50 meV left. The size correction (after Kumagai and Oba) uses a static permittivity of 18 to 30 by axis.", "The remaining notes are on the crystal's structure and ground state.", "In a wide-gap oxide of Ti, V, Nb, Ta, Mo or W, the gap in r²SCAN is typically 0 to 15% below the measured edge of absorption, by our tests."], "caution": "Some of these results are doubtful; see the notes after them.", "structure": {"cell": {"a": 4.88, "b": 5.021, "c": 5.354, "alpha": 94.65, "beta": 92.22, "gamma": 94.22}, "sites": [["Hf", "2i", 0.0248, 0.2801, 0.2184], ["Ti", "2i", 0.473, 0.2427, 0.6911], ["O", "2i", 0.218, 0.0831, 0.8826], ["O", "2i", 0.2474, 0.5915, 0.0779], ["O", "2i", 0.2557, 0.524, 0.5628], ["O", "2i", 0.291, 0.0434, 0.3849]], "relaxed_in": "r²SCAN", "starting_structure": "an ordered model of a disordered alloy, made by putting other elements into a structure from the Materials Project or the Crystallography Open Database and relaxing it with the learned potential PET-OMat"}, "values": {"host_band_gap_eV": 4.92, "stable_charges": [4, 3, 2, 1, 0], "further_charges_may_be_stable": true, "transition_levels": [{"charges": "+4/+3", "above_valence_band_eV": 3.07, "below_conduction_band_eV": 1.84}, {"charges": "+3/+2", "above_valence_band_eV": 3.32, "below_conduction_band_eV": 1.6}, {"charges": "+2/+1", "above_valence_band_eV": 3.97, "below_conduction_band_eV": 0.95}, {"charges": "+1/0", "above_valence_band_eV": 4.08, "below_conduction_band_eV": 0.83}], "formation_energy_with_fermi_level_at_valence_band_top_eV": {"+4": -11.61, "+3": -8.54, "+2": -5.22, "+1": -1.25, "0": 2.83}, "formation_energy_with_fermi_level_in_mid_gap_eV": -1.78, "growth_for_these_energies": {"favours_the_defect": "most", "chemical_potentials_from_elements_at_0_K_eV": {"Ti": -1.98}, "in_equilibrium_with": ["the phases into which the crystal would decompose, in its place", "solid TiO₂ from the Materials Project", "solid Ti₅O₉"]}, "opposite_growth": {"chemical_potentials_from_elements_at_0_K_eV": {"Ti": -7.78}, "in_equilibrium_with": ["the phases into which the crystal would decompose, in its place", "O₂ gas at 1000 K and 1 bar", "solid TiO₂ from the Materials Project"], "adds_to_formation_energy_eV": 5.8}, "unpaired_electrons": {"+4": 0, "+3": 1, "+2": 2, "+1": 1, "0": null}, "capture_of_a_carrier": {"charge_before": 3, "captures": "hole", "zero_phonon_line_eV": 3.07, "relaxation_energy_eV": 0.94, "mean_phonon_energy_meV": 70, "huang_rhys_factor": 13.5, "classical_barrier_to_nonradiative_capture_eV": 1.21, "emission_peak_if_radiative_eV": 2.14, "emission_width_at_300_K_eV": 0.64}}, "ground_state": {"method": "r²SCAN", "program": "our DFT code", "energy_above_hull_meV_per_atom": 16, "magnetic_order": "none"}, "notes_on_the_results": {"notes": ["Aligned by the mean electrostatic potential, HSE06's valence-band top lies 0.67 eV below r²SCAN's, and its conduction-band bottom 0.63 eV above r²SCAN's, whose gap is 3.61 eV with the supercell's settings. These values leave out spin–orbit coupling, which hardly changes the ground state's gap. Unless it is said below, a deep level stays put while those edges move, so its depth changes by that edge's shift.", "The formation energies and levels are from single points in our DFT code with r²SCAN, at the same k-point, on the structures that VASP relaxed: the perfect cell's and the defect's at charges of +4, +3, +2, +1 and 0. The elements' energies are our DFT code's too, as the chemical potentials are. The structures, the spins, the orbitals that decide which states count, the changes in the larger supercell and the relaxation that follows a capture are VASP's. So are r²SCAN's own gap and band edges above, and the energy by which the perfect crystal traps a carrier, which therefore compares only roughly with the energies here.", "With r²SCAN, VASP also relaxed the states that are stable or nearly so in a larger supercell, of 192 atoms whose images lie 13.5 Å apart, and corrected them likewise. That changed their energies by +0.24 eV at +4, +0.15 eV at +3, +0.03 eV at +2, −0.01 eV at +1 and −0.06 eV at 0. The results include those changes, while the structures, the relaxation that follows a capture and any other state's energy are the first cell's. Counting from the valence-band top, the first cell alone gave (+4/+3) at 3.16 eV; (+3/+2) at 3.44 eV; (+2/+1) at 4.01 eV; (+1/0) at 4.12 eV. A still larger cell might move (+3/+2) and the formation energy by up to as much again, either way.", "At a charge of +4, it has 6 O at 1.82 to 2.05 Å. At a charge of +3, with one unpaired electron and 85% of the atoms' spin on two Ti, it has 6 O at 1.85 to 2.14 Å. At a charge of +2, with two unpaired electrons and 88% of the atoms' spin on three Ti, it has 6 O at 1.90 to 2.15 Å. At a charge of +1, with one unpaired electron and 76% of the atoms' spin on two Ti, it has 6 O at 1.93 to 2.20 Å. At a charge of 0, with two unpaired electrons and 86% of the atoms' spin on four Ti, it has 6 O at 1.99 to 2.16 Å.", "These energies put the crystal 16 meV per atom above its competing phases of other formulas, which is within the functional's error, so it is taken as level with them, which narrows the chemical potentials' range or fixes them. From its element at 0 K, whatever else that would form, it costs 1.98 eV less.", "Where a closed shell's last filled and first empty orbitals lay close in energy and were at least partly localised, our DFT code relaxed it in r²SCAN both without spin and as a triplet, in the first supercell. For the charge of 0, where they lay 0.28 eV apart, the triplet was then relaxed in VASP too, and there it lies 0.26 eV lower than the closed shell, and so takes its place. The same test on that triplet gave a quintet, which puts an electron into the conduction band, and so isn't counted as a state of the defect; its total energy is 0.03 eV lower than the triplet's. With the true, wider gap the defect might hold such a quintet, so the spin at 0 is unsure in r²SCAN. The spins' order may differ in the larger supercell, where they weren't compared. No state with opposed spins and no net moment was sought.", "At a charge of +3 the defect can capture a hole from the valence-band top, which frees 3.07 eV. The atoms then move, by 2.0 amu^½ Å in mass-weighted distance, and give 0.94 eV to phonons, so the emission peaks at 2.14 eV. Of that relaxation, 0.35 eV is the correction for the cell's size, mostly for the ions' polarisation beyond it. The motion and its forces are only those within the cell. By the forces that set off that motion, the phonons' mean energy is 70 meV, and so the Huang–Rhys factor is 13. That makes the band 0.60 eV wide at half its height in the cold, and 0.64 eV at 300 K. The two states' parabolas cross 1.2 eV up, which is the classical barrier to capture without light. Any error in HSE06's gap passes into these energies. Stiff modes rule the phonons' mean energy, so the Huang–Rhys factor is a lower bound. This isn't the light of a transition within Ti's own d or f shells, which wasn't calculated. The hole is taken from its band's edge, though by this method it first traps itself in this crystal, by 0.48 eV, which would lower the zero-phonon line by as much. In our tests in GaN, this method's emission peaks were 0.15 to 0.9 eV too low.", "Where Ti has a partly filled d or f shell, its levels are less sure, since r²SCAN misplaces such a shell. No run was made at a negative charge, since the search stops where PBEsol shows no level of the defect's own for more electrons, so such a state isn't ruled out.", "O₂ is taken as no richer than at 1000 K and 1 bar, and all else is at 0 K. With the Fermi level less than 2.90 eV above the valence-band top its energy is below zero, so it would form until it had pushed the Fermi level back.", "The size correction reaches 1.5 eV in the first supercell, so the energy at a charge of +4 is less sure. The charge +1 is stable by only 0.06 eV, which is within this method's error, so it may not be stable at all. Each charge's spin was chosen at a k-point that splits degenerate levels, and in PBEsol unless another came close there or a triplet was run as above, so a higher one may be the true one. Only its likeliest places were calculated, so a lower one may have been missed. Only the nearest neighbours are listed, so longer bonds may be left out. In such a compound of Ti, HSE06's gap may be too wide as well as too narrow, and the levels' depths err with it. The edges' error also passes into the formation energies of charged states, and of those with a shallow or localised carrier."]}, "run_times": {"this_property": ["Our DFT code, r²SCAN single point, 7 runs: from 9 s (12 atoms, 80 k-points) to 2.4 min (97 atoms, 1 k-point, spin-polarised, charged cell) on 4 vCPUs (Intel Xeon), summing to 8.7 min.", "Our DFT code, HSE06 single point with band energies (12 atoms, 48 k-points, bands at 8 k-points): 93 s on 16 vCPUs (AMD EPYC).", "Our DFT code, r²SCAN single point with band energies (12 atoms, 160 k-points, bands at 4 k-points): 17 s on 4 vCPUs (Intel Xeon 6975P-C).", "Our DFT code, r²SCAN DFPT Γ-point phonons, permittivity and Born charges with their ground state (12 atoms, 80 k-points, further k-points of its own for the field's response): 1.7 min on 4 vCPUs (Intel Xeon Platinum 8488C).", "pydefect, finite-size charge corrections, 39 runs: 2 to 3 s each on 4 vCPUs, summing to 84 s.", "Our DFT code, r²SCAN relaxation of a supercell's atoms, to compare its spins, 4 runs (97 atoms, 1 k-point): from 3.9 min (3 steps) to 27 min (spin-polarised, 9 steps) on 4 vCPUs (Intel Xeon), summing to 55 min.", "Its runs, timed or not, include those on the perfect crystal, and any on an element, but not those behind its hull of competing phases."]}}